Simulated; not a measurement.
{"formula": "Ti3AuO", "space_group": "Pm-3m", "property": "Mössbauer parameters", "of": {"nucleus": "197Au"}, "method": {"name": "r²SCAN", "program": "dft", "known_error": "In our tests on ten salts, and no alloy, its splittings missed the measured ones by 0.4 mm/s on average, and by as much where they were small."}, "notes": ["The parameters are for atoms at rest. They are calculated with harder PAW data than usual. Velocities are for the γ ray of 77.3 keV.", "The hyperfine field rests on the calculated magnetic order, leaves out its orbital and dipolar parts, which can be as large, and isn't given as a value. It has hardly been tested at this nucleus, and may be several times off.", "The line was fitted to shifts from −1.47 to +2.45 mm/s, so one outside that range may be further off.", "The values leave out spin–orbit coupling.", "The remaining notes are on the crystal's structure and ground state.", "r²SCAN can give a metal moments that are too large, or that the real one lacks, and can choose the wrong order."], "structure": {"cell": {"a": 4.115}, "sites": [["Ti", "3c", 0, 0.5, 0.5], ["Au", "1a", 0, 0, 0], ["O", "1b", 0.5, 0.5, 0.5]], "relaxed_in": "r²SCAN", "starting_structure": "a calculated one, made by putting other elements into a structure from the Materials Project or the Crystallography Open Database and relaxing it with the learned potential PET-OMat"}, "values": {"sites": {"Au": {"isomer_shift_mm_per_s": null, "quadrupole_splitting_mm_per_s": 0, "contact_hyperfine_field_T": null}}}, "ground_state": {"method": "r²SCAN", "program": "dft", "energy_above_hull_meV_per_atom": 0, "magnetic_order": "ferromagnetic"}, "notes_on_the_results": {"notes": ["At Au the isomer shift comes out as +4.76 mm/s.", "At Au the calculation gives a contact hyperfine field of −71.4 T, counted as positive along the crystal's net spin moment.", "By Löwdin's projections, Au's d orbitals hold 9.52 electrons. These counts move charge from anions to cations, so they compare only between sites with like neighbours, and to about 0.03 electron.", "The isomer shift is against a source in Pt, from the density at the nucleus by a straight line that is fitted to the measured shifts of 12 sites. It misses those by nearly a fifth of their range, so the shift isn't given as a value."]}, "run_times": {"this_property": ["r²SCAN single point with electric field gradients, 2 runs (5 atoms, spin-polarised, 800 eV cutoff): 36 s (2,916 k-points) and 59 s (5,488 k-points) on 4 vCPUs (AMD EPYC).", "r²SCAN single point (5 atoms, 12×12×12 k-mesh, spin-polarised): 21 s on 4 vCPUs (AMD EPYC).", "Together these used 7.7 vCPU-minutes."]}}